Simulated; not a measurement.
{"formula": "TmCoC", "space_group": "P4_2/mmc", "property": "altermagnetism and spin splitting", "method": {"name": "r²SCAN", "program": "our DFT code", "known_error": "Its classing of a given order agreed with a second analysis for all 137 antiferromagnets in our tests, so it is as sure as the calculated order and structure."}, "notes": ["In the calculated order, spins are opposed in half of the Co–Co pairs at 3.36 Å and in half at 3.61 Å. The real crystal's pattern can be another.", "The class leaves out the moments of the 4f electrons that are held in the core, and so holds only while those have no order of their own.", "The remaining notes are on the crystal's structure and ground state.", "Tm is calculated as trivalent, with its 4f electrons held in the core, so their moment and levels are left out. Its PAW file is pslibrary's, regenerated with an added f projector that was set by agreement with VASP.", "r²SCAN can give a metal moments that are too large, or that the real one lacks, and can choose the wrong order."], "structure": {"cell": {"a": 3.605, "c": 6.714}, "sites": [["Tm", "2e", 0, 0, 0.25], ["Co", "2b", 0.5, 0.5, 0], ["C", "2c", 0, 0.5, 0]], "relaxed_in": "r²SCAN", "starting_structure": "a calculated one from the Materials Project"}, "values": {"is_altermagnet_without_4f_moments": false, "largest_spin_moment_within_a_sphere_without_4f_moments_μB": 1.31, "best_other_order_less_best_altermagnet_meV_per_magnetic_atom": -136}, "ground_state": {"method": "r²SCAN", "program": "our DFT code", "energy_above_hull_meV_per_atom": 0, "magnetic_order_without_4f_moments": "antiferromagnetic"}, "notes_on_the_results": {"notes": ["It isn't an altermagnet, since a translation takes one spin's atoms to the other's, which makes the two spins' bands the same at every k-point. Of the orders that were searched, the best altermagnet lies 136 meV per Co higher. That compares the best order of each sort on the structure and k-points of the search's rougher runs, and so leaves out what each gains by relaxing."]}}